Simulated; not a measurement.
{"formula": "K4CuMg3F12", "space_group": "Im-3m", "property": "band gap", "method": {"name": "HSE06, without phonons or spin–orbit coupling", "program": "dft", "known_error": "In our tests on 44 magnetic insulators of 3d metals, HSE06 missed the measured gap, mostly an edge of absorption, by 0.7 eV on average, and was usually too wide."}, "notes": ["Whether the gap is direct is left open, since the calculated cell is nearly 4 copies of a smaller one, whose bands it folds together.", "Excitations within a partly filled d shell can absorb light far below this gap.", "The remaining notes are on the crystal's structure and ground state.", "r²SCAN can choose the wrong magnetic order, or give one to a crystal that really has none."], "caution": "The crystal's structure or ground state is in some doubt; see the notes after the results.", "values": {"band_gap_eV": 4.48, "gap_type": null, "least_direct_gap_eV": null, "sizes_of_the_largest_moments_within_atomic_spheres_μB": {"Cu": 0.85}}, "structure": {"cell": {"a": 7.991}, "sites": [["K", "8c", 0.25, 0.25, 0.25], ["Cu", "2a", 0, 0, 0], ["Mg", "6b", 0, 0.5, 0.5], ["F", "12d", 0.25, 0, 0.5], ["F", "12e", 0.2523, 0, 0]], "relaxed_in": "r²SCAN", "starting_structure": "a calculated one from the Alexandria database"}, "ground_state": {"method": "r²SCAN", "program": "dft", "energy_above_hull_meV_per_atom": 14, "band_gap_eV": 1.08, "magnetic_order": "ferromagnetic", "kind_of_order_is_decided_in_this_method": false}, "notes_on_the_results": {"notes": ["The remaining notes are on the crystal's structure and ground state.", "The magnetic order is undecided, since the lowest states are too close to rank with confidence.", "A distortion to a lower symmetry strains the crystal by up to 1.5% and shifts atoms by up to 0.07 Å, which is averaged out in the structure that is given."]}, "run_times": {"this_property": ["HSE06 single point with band energies (20 atoms, 3×3×3 k-mesh, bands at 4 k-points, spin-polarised): 37 s on 16 vCPUs (Intel Xeon)."]}}